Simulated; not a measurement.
{"formula": "La6Pt2AuN", "space_group": "P2_1/c", "property": "Mössbauer parameters", "of": {"nucleus": "197Au"}, "method": {"name": "r²SCAN", "program": "dft", "known_error": "Those of linear gold(I) were 11 to 38% too small, and those of square-planar gold(III) up to 1.9 mm/s off, most of all where the measured one is near zero. These runs use the DFT code's usual PAW data, as the ground state did."}, "notes": ["The hyperfine field rests on the calculated magnetic order, leaves out its orbital and dipolar parts, which can be as large, and isn't given as a value. It has hardly been tested at this nucleus, and may be several times off.", "Spin–orbit coupling is left out, which can move the gradients at and beside Pt and Au. In our tests it moved some heavy elements' by next to nothing, and Bi's in Bi₂Se₃ by over half.", "The gradients are those of the magnetic state, whose order, uneven filling of the orbitals or slight distortion can give a site a gradient or an asymmetry that the structure's symmetry forbids.", "The line was fitted to shifts from −1.47 to +2.45 mm/s, so one outside that range may be further off."], "caution": "The crystal's structure or ground state is in some doubt; see the notes after the results.", "structure": {"cell": {"a": 6.907, "b": 7.563, "c": 12.495, "beta": 120.97}, "sites": [["La", "4e", 0.1202, 0.0529, 0.2717], ["La", "4e", 0.2697, 0.655, 0.0725], ["La", "4e", 0.421, 0.2004, 0.0708], ["Pt", "4e", 0.3212, 0.1088, 0.7664], ["Au", "2a", 0, 0, 0], ["N", "2d", 0.5, 0, 0.5]], "relaxed_in": "r²SCAN", "starting_structure": "a calculated one from the Alexandria database"}, "values": {"sites": {"Au": {"isomer_shift_mm_per_s": null, "quadrupole_splitting_mm_per_s": -1.59, "Vzz_1e21_V_per_m2": -14.0, "asymmetry": 0.65, "Vzz_axis": "along c", "contact_hyperfine_field_T": null}}}, "ground_state": {"method": "r²SCAN", "program": "dft", "energy_above_hull_meV_per_atom": 77, "magnetic_order": "ferromagnetic", "kind_of_order_is_decided_in_this_method": false}, "notes_on_the_results": {"notes": ["The parameters are for atoms at rest. Velocities are for the γ ray of 77.3 keV. The splitting has the sign of eQVzz, for the ground level's tabulated quadrupole moment Q of +547 mb (Stone, IAEA, INDC(NDS)-0833, 2021).", "At Au the isomer shift comes out as +9.54 mm/s.", "At Au the calculation gives a contact hyperfine field of +11.7 T, counted as positive along the crystal's net spin moment.", "By Löwdin's projections in the DFT code, Au's d orbitals hold 9.56 electrons, and dxy + dx²−y² − (dxz + dyz)/2 − dz² is 0.00, with z along the axis of Vzz. These counts move charge from anions to cations, so they compare only between sites with like neighbours, and to about 0.03 electron. A positive imbalance makes Vzz more positive, but uneven p orbitals, which aren't counted, often outweigh it.", "The isomer shift is against a source in Pt, from the density at the nucleus by a straight line that is fitted to the measured shifts of 12 sites. It misses those by nearly a fifth of their range, so the shift isn't given as a value.", "The remaining notes are on the crystal's structure and ground state.", "The magnetic order is undecided, since a rougher run with opposed spins, which are slight within the atomic spheres, ended near or below parallel spins and wasn't followed up. DFT often gives a metal weak moments that the real one lacks, so this one's may not be real."]}, "run_times": {"this_property": ["r²SCAN single point with electric field gradients (20 atoms, 336 k-points, spin-polarised): 5.4 min on 16 vCPUs (Intel Xeon).", "r²SCAN single point with electric field gradients on a coarser k-mesh as a check (20 atoms, 168 k-points, spin-polarised): 6.2 min on 16 vCPUs (Intel Xeon).", "r²SCAN single point (20 atoms, 168 k-points, spin-polarised): 4.3 min on 16 vCPUs (Intel Xeon).", "Together these used 4.3 vCPU-hours."]}}